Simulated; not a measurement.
{"formula": "Hg7InS6Cl5", "space_group": "P-1", "property": "relaxed structure and ground state", "method": {"name": "HSEsol", "program": "dft", "in_general": "The crystal is relaxed with density functional theory in a plane-wave PAW code, using HSEsol, a hybrid of PBEsol with a quarter of exact exchange at short range, with spin. DFT starts from a learned potential's guess (PET-MAD or PET-OMat) where that lies near the starting structure, and from the starting structure too where the guess goes far. A few collinear magnetic orders are tried wherever a moment survives, and the relaxation keeps the starting symmetry unless such an order lowers it. All this is at 0 K, for perfectly ordered crystals, without zero-point energy, spin–orbit coupling, a Hubbard U or long-range dispersion forces. Here r²SCAN relaxes each crystal first and searches its magnetic orders. HSEsol then relaxes it again on a coarser k-mesh, and its energy is corrected to the usual mesh by the change that r²SCAN shows between the two. In HSE06, where we tested it, that leaves an error of about 2 meV per atom in an insulator, and up to 20 in a metal. Where both functionals give a crystal no moments and a gap of over 0.15 eV, and r²SCAN shows that the coarser mesh displaces its structure, that is corrected in the same way.", "caveats": ["HSEsol keeps HSE06's screening length, which HSE06's authors chose partly by its agreement with 13 solids' measured band gaps, and this crystal may have been among them."]}, "values": {"volume_Å3_per_atom": 25.31, "density_g_per_cm3": 6.52, "formation_energy_eV_per_atom": -0.57, "band_gap_eV": 2.56, "least_direct_gap_eV": 2.56, "magnetic_order": "none"}, "structure": {"cell": {"a": 7.38, "b": 10.555, "c": 13.76, "alpha": 109.49, "beta": 105.38, "gamma": 93.31}, "sites": [["Hg", "1a", 0, 0, 0], ["Hg", "1h", 0.5, 0.5, 0.5], ["Hg", "2i", 0.0171, 0.393, 0.658], ["Hg", "2i", 0.2192, 0.3679, 0.9394], ["Hg", "2i", 0.2725, 0.1143, 0.566], ["Hg", "2i", 0.3079, 0.7104, 0.941], ["Hg", "2i", 0.3772, 0.9591, 0.2267], ["Hg", "2i", 0.3727, 0.4552, 0.2258], ["In", "2i", 0.1115, 0.857, 0.6762], ["S", "2i", 0.0489, 0.4991, 0.8498], ["S", "2i", 0.1343, 0.2826, 0.5103], ["S", "2i", 0.132, 0.8364, 0.065], ["S", "2i", 0.3584, 0.6154, 0.3892], ["S", "2i", 0.369, 0.2724, 0.0679], ["S", "2i", 0.3879, 0.9286, 0.6056], ["Cl", "2i", 0.028, 0.9287, 0.3271], ["Cl", "2i", 0.1428, 0.2043, 0.2489], ["Cl", "2i", 0.246, 0.6396, 0.6643], ["Cl", "2i", 0.3199, 0.9649, 0.8661], ["Cl", "2i", 0.4926, 0.3213, 0.8316]], "relaxed_in": "HSEsol", "starting_structure": "a measured one from the Crystallography Open Database", "before_relaxation": {"space_group": "P-1", "cell": {"a": 7.374, "b": 10.452, "c": 13.752, "alpha": 109.41, "beta": 105.26, "gamma": 93.75}, "sites": [["Hg", "1a", 0, 0, 0], ["Hg", "1h", 0.5, 0.5, 0.5], ["Hg", "2i", 0.0148, 0.3855, 0.6596], ["Hg", "2i", 0.2109, 0.3607, 0.9411], ["Hg", "2i", 0.2867, 0.1203, 0.5649], ["Hg", "2i", 0.3077, 0.7033, 0.9374], ["Hg", "2i", 0.3717, 0.9579, 0.2282], ["Hg", "2i", 0.3756, 0.4559, 0.2281], ["In", "2i", 0.1152, 0.8596, 0.675], ["S", "2i", 0.0421, 0.4943, 0.851], ["S", "2i", 0.1317, 0.2855, 0.5098], ["S", "2i", 0.1322, 0.8337, 0.0635], ["S", "2i", 0.3645, 0.6214, 0.3912], ["S", "2i", 0.3704, 0.2683, 0.071], ["S", "2i", 0.3945, 0.9292, 0.6024], ["Cl", "2i", 0.0248, 0.9227, 0.3256], ["Cl", "2i", 0.1414, 0.2077, 0.2518], ["Cl", "2i", 0.2512, 0.6418, 0.6649], ["Cl", "2i", 0.3202, 0.9719, 0.8652], ["Cl", "2i", 0.4873, 0.3219, 0.8307]]}}, "measured": ["Measured at an unlisted temperature: a = 7.374 Å, b = 10.452 Å, c = 13.752 Å, α = 109.41°, β = 105.26° and γ = 93.75° (Liu et al., Inorganic Chemistry, 2012; COD 4328966). The relaxed volume is 1.1% larger. In the measured cell, the relaxed fractional coordinates put every atom within 0.13 Å of its measured place."], "notes_on_the_results": {"notes": ["Relaxed Hg₇InS₆Cl₅: space group P-1, 38 atoms in the primitive cell, 25.31 Å³ per atom, 6.52 g/cm³", "Neighbours: Hg1 and Hg5 have 2 S at 2.34 to 2.35 Å (174 to 180° apart) and 2 Cl at 3.06 to 3.22 Å [HgS₂Cl₂, with angles of 81 to 180°; more Cl from 3.33 Å]. Hg2 has 2 S at 2.33 Å (180° apart). Hg3 has 3 S (1 at 2.39, 1 at 2.44 and 1 at 2.66 Å) and 1 Cl at 2.98 Å [HgS₃Cl, with angles of 83 to 153°; 1 more Cl at 3.47 Å]. Hg4 has 3 S (1 at 2.35, 1 at 2.38 and 1 at 3.25 Å, the nearest two 165° apart) and 1 Cl at 2.78 Å [HgS₃Cl, with angles of 77 to 165°; 1 more S at 3.87 Å]. Hg6 has 3 S (1 at 2.42, 1 at 2.50 and 1 at 2.56 Å) and 2 Cl at 3.19 and 3.22 Å [1 more Cl at 3.52 Å]. Hg7 has 2 S at 2.36 Å (176° apart) and 3 Cl (1 at 3.04, 1 at 3.08 and 1 at 3.17 Å) [1 more Cl at 3.28 Å]. Hg8 has 3 S (1 at 2.35, 1 at 2.37 and 1 at 3.13 Å, the nearest two 173° apart) and 3 Cl (1 at 2.93 and 2 at 3.21 Å). In has 4 Cl at 2.48 to 2.55 Å and 2 S at 2.60 and 2.65 Å [InCl₄S₂ octahedron, angles 84 to 98°]. S1 and S3 have 4 Hg (3 at 2.34 to 2.56 and 1 at 3.13 to 3.25 Å). S2 and S6 have 2 Hg at 2.34 to 2.39 Å and 1 In at 2.60 to 2.65 Å. S4 has 3 Hg (1 at 2.33, 1 at 2.35 and 1 at 2.66 Å, the nearest two 97° apart). S5 has 3 Hg (1 at 2.37, 1 at 2.38 and 1 at 2.42 Å). Cl1, Cl3 and Cl4 have 1 In at 2.48 to 2.55 Å and 2 Hg at 2.98 to 3.21 Å. Cl2 has 1 In at 2.52 Å and 3 Hg (1 at 3.17, 1 at 3.21 and 1 at 3.22 Å). Cl5 has 4 Hg at 2.78 to 3.22 Å. The shortest Hg–Hg distance is 3.50 Å and Hg–In 3.80 Å.", "Formation energy: −0.570 eV per atom, from solid Hg (space group R-3m), tetragonal In (space group I4/mmm), orthorhombic S₈ (space group Fddd) and Cl₂ molecules.", "Magnetism: no moments.", "r²SCAN had relaxed the crystal to 26.19 Å³ per atom.", "Band gap (HSEsol): 2.56 eV, direct, at Γ. On this structure r²SCAN's gap is 2.02 eV, and direct."]}, "run_times": {"this_calculation": ["The learned potential PET-MAD, first guess at the structure, which DFT may not use (38 atoms): 15 s on 4 vCPUs (AMD EPYC).", "r²SCAN single point, 3 runs (38 atoms): from 8 s (8 k-points) to 98 s (54 k-points) on 16 vCPUs, summing to 2.2 min.", "r²SCAN relaxation, 2 runs (38 atoms): 52 s (45 k-points, 2 steps) and 58 s (12 k-points, 9 steps) on 16 vCPUs.", "HSEsol relaxation (38 atoms, 8 k-points, 11 steps): 63 min on 32 vCPUs (AMD EPYC).", "r²SCAN single point with band energies, 2 runs (38 atoms, 12 k-points): 12 s (bands at 7 k-points) and 2.8 min (bands at 73 k-points) on 16 vCPUs.", "HSEsol single point (38 atoms, 6 k-points): 3.4 min on 32 vCPUs (AMD EPYC).", "Together these used 37 vCPU-hours."]}}